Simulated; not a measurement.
{"formula": "PdAuZn4", "space_group": "C2/m", "property": "optical response and colour of a metal", "method": {"name": "r²SCAN", "program": "dft", "known_error": "In our tests on 21 metals, its reflectance near 633 nm missed the measured one by 4 percentage points in the median, but by 19 to 28 in copper, TiN and AuAl₂, and in an earlier test by 38 in VN."}, "notes": ["The spectrum is that of independent particles, without local fields or spin–orbit coupling. The free electrons' damping isn't calculated, but taken as 0.1 eV. The transitions between bands are smeared by 0.1 eV, and their lifetimes, which would smooth peaks and dips, are left out.", "A reflectance is a flat surface's at normal incidence, and the colour is that of its mirror reflection in daylight. They and ε are means over polarisations. The film is free-standing and has that mean ε, and the sunlight is AM1.5G. The sphere is far smaller than the wavelength, and a value for a range is a mean over photon energy.", "The lowest plasmon is taken as the first energy at which ε₁ rises through zero with an ε₂ under 2, or under 5 if that zero is sharp. The strongest peak of energy loss can lie far higher. Over 8 eV ε₁ often grazes zero, so the plasmon can be many eV wide, and another zero could have counted. Its energy hasn't been tested against measurement."], "structure": {"cell": {"a": 8.988, "b": 3.426, "c": 6.003, "beta": 109.48}, "sites": [["Pd", "2a", 0, 0, 0], ["Au", "2c", 0, 0, 0.5], ["Zn", "4i", 0.3318, 0, 0.6765], ["Zn", "4i", 0.3328, 0, 0.1569]], "relaxed_in": "r²SCAN", "starting_structure": "a calculated one from the Alexandria database"}, "values": {"unscreened_plasma_energy_of_free_electrons_eV": 8.14, "least_unscreened_plasma_energy_over_polarisations_eV": 7.74, "polarisation_of_plasmon_and_onset": "none, as they are those of the mean ε", "lowest_plasmon_eV": 12.56, "interband_onset_eV": null, "reflectance_percent": {"450 nm": 56, "550 nm": 66, "633 nm": 74, "650 nm": 74}, "permittivity_at_633_nm": {"ε1": -14, "ε2": 12}, "interband_ε2": {"0.5 eV": 33, "0.75 eV": 21, "1 eV": 24, "1.25 eV": 20, "1.5 eV": 12, "2 eV": 11, "3 eV": 9.3, "5 eV": 5.4}, "plasmonic_quality_−ε1/ε2_at_633_nm": 1.2, "colour_CIELAB": {"L*": 85, "a*": 3, "b*": 9, "C*": 10}, "sunlight_absorbed_by_an_opaque_piece_percent": 24, "daylight_through_a_10_nm_film_percent": 34, "width_of_hyperbolic_range_eV": 0.0, "absorption_of_a_small_sphere_in_water_um2_per_um3": {"400 to 700 nm": 22, "700 to 1350 nm": 2.7}, "mean_interband_ε2_from_800_to_2500_nm": 21}, "ground_state": {"method": "r²SCAN", "program": "dft", "energy_above_hull_meV_per_atom": 31, "magnetic_order": "none"}, "notes_on_the_results": {"notes": ["The free electrons' plasma energy is 8.14 eV (8.3 nearly perpendicular to the ab plane, 8.3 along b and 7.7 at 3° from a). With the transitions between bands, the lowest plasmon lies at 12.56 eV, where the mean ε₁ rises through zero and ε₂, with the free electrons' part, is 1.7.", "The mean ε₂ of the transitions between bands is already over 1 at 0.3 eV, the lowest energy that is looked at, so no onset is given. A clear window, in which it stays under 1 just above the plasmon, is looked for only where the plasmon lies under 5 eV.", "At 633 nm, depending on the polarisation, the reflectance runs from 69 to 76%, a contrast of 7 points.", "The absorption of a small sphere of it in water has no strong, clear peak between 0.5 and 5 eV, but rises to 96 μm² per μm³ by 5 eV. The sphere's plasmon needs ε₁ near −3.5 and a small ε₂."]}, "run_times": {"this_property": ["r²SCAN single point with independent-particle optics (6 atoms, 784 k-points, 392-point k-mesh for the optics, 77 bands, k·p interpolation between the k-points): 85 s on 4 vCPUs (AMD EPYC)."]}}